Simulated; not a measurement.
{"formula": "Li3Cu2O4", "space_group": "C2/m", "property": "pair of antisites", "of": {"defect": "Cu and Li on each other's sites", "charge": 0}, "method": {"name": "r²SCAN supercell, relaxed in a fixed cell", "program": "dft", "known_error": "It wasn't checked against measurement; in our tests larger cells changed it by up to 0.52 eV, and may change it by more where the two atoms aren't neighbours or leave their sites."}, "notes": ["An element's sites are numbered in the order in which the structure lists them.", "The remaining notes are on the crystal's structure and ground state.", "Without a U, r²SCAN can turn an insulating oxide or halide with moments into a metal.", "r²SCAN can give a metal moments that are too large, or that the real one lacks, and can choose the wrong order."], "caution": "The crystal's structure or ground state is in some doubt; see the notes after the results.", "structure": {"cell": {"a": 9.961, "b": 2.754, "c": 7.176, "beta": 117.81}, "sites": [["Li", "2a", 0, 0, 0], ["Li", "4i", 0.3587, 0, 0.629], ["Cu", "4i", 0.155, 0, 0.7663], ["O", "4i", 0.2588, 0, 0.322], ["O", "4i", 0.4382, 0, 0.1578]], "relaxed_in": "r²SCAN", "starting_structure": "a measured one from the Crystallography Open Database"}, "values": {"energy_to_exchange_two_nearby_atoms_eV": null}, "ground_state": {"method": "r²SCAN", "program": "dft", "energy_above_hull_meV_per_atom": 8, "magnetic_order": "ferromagnetic", "kind_of_order_is_decided_in_this_method": false}, "notes_on_the_results": {"notes": ["Its energy isn't settled. The crystal itself has a lower form, into which the defect lets it relax. With both atoms back on their own sites, the supercell of 90 atoms relaxes to 2 meV per atom under the crystal, or 0.21 eV in all. There Li has moved furthest, by 0.32 Å, and to within 0.1 Å the space group is P1. In a metal, so small a gain may come from the sampling of k-points. In a supercell of 90 atoms that repeats every 9.5 Å, the calculation gave 0.51 eV for the exchange of Cu–Li2 (2.98 Å). The swap is set against the supercell relaxed without it, which lies 0.21 eV under the undistorted crystal. The cell's net moment changed by −2.00 μB. A lone swap's energy in this crystal may be very different, so nothing here counts as a value. A learned potential (PET-OMat) gave DFT its first guess.", "The remaining notes are on the crystal's structure and ground state.", "Learned potentials relaxed some other structures of this formula and put them higher, and DFT didn't calculate them, so one may still be lower.", "The magnetic order is undecided, since the lowest states are too close to rank with confidence."]}, "run_times": {"this_property": ["The learned potential PET-OMat, relaxations of a supercell with an antisite pair (90 atoms, 3 defect positions): 80 s on 16 vCPUs (AMD EPYC).", "r²SCAN relaxation in a fixed cell, 4 runs (90 atoms, 18 k-points, spin-polarised): from 3.1 min (6 steps) to 5.8 min (13 steps) on 16 vCPUs (Intel Xeon), summing to 18 min.", "r²SCAN single point, 10 runs (spin-polarised): from 33 s (9 atoms, 1,800 k-points) to 25 min (90 atoms, 180 k-points) on 16 vCPUs, summing to 58 min.", "r²SCAN single point (9 atoms, 180 k-points, spin-polarised): 33 s on 4 vCPUs (Intel Xeon).", "Together these used 21 vCPU-hours.", "Its runs, timed or not, include those on the perfect crystal."]}}